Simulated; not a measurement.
{"material": "amorphous SiO₂/largely crystalline HfO₂ with an oxide layer of 50% Mg and 50% Tm, at 3.6×10¹⁴ cations/cm²", "family": "thinner and thicker dipole layers between amorphous silica and largely crystalline hafnia", "design": {"dopant": "Mg", "codopant": "Tm", "share": 50, "cations": 4}, "added_cations_1e14_per_cm2": {"Mg": 1.81, "Tm": 1.81}, "method": "Learned potentials made this structure. NEP89 quenched the two films, and PET-MAD relaxed them, and then, with every mass set to 25 u, melted the middle of the stack at 5000 K, held it at 3200 K for 4.5 ps, cooled it to 1400 K in 9 ps and then to 100 K, and relaxed it. r²SCAN in our DFT code at 500 eV (PAW, Γ point, dipole correction) then relaxed it for up to 12 steps, towards 0.12 eV/Å. Atoms tagged 0 stayed where the potentials put them, and those tagged 2 moved as one body. The undoped stacks' and crystalline oxides' values were calculated beforehand in our DFT code, with the same PAW files. A threshold shift is the vacuum step of a blank, which is the same stack with a layer of HfO₂, less this stack's. The learned potential is poor for open 4f shells, so it melted Lu in place of Tm, and only the DFT relaxation tells the two apart. There Tm is trivalent, with its 4f electrons held in the core, so their levels are left out of the gap. The blank's layer has as many cations as this one. What HSE06 adds to the blank is taken from a blank with eight. No cell was tested for whether bonds still join the silica to the hafnia.", "check_against_measurements": "At this dose the method failed its check. With La, Al and Y, mean shifts from the blank were 0.165 V off, where predicting no shift gives 0.166, though the three came out in the measured order. From the stack with no layer, which wasn't the check's zero, they were 0.05 V off. The measured values were interpolated or scaled from other doses, and the other elements and quantities are unchecked at this one. Measured with Mg alone, in other stacks: −0.2 V (Ritzenthaler et al., ICICDT 2015) and −0.5 V (Sato et al., VLSI Symposium 2008), both at unknown doses. No measured shift was compared for Tm.", "limits": "There is no silicon channel, gate metal or fixed charge, and the layer was put at the interface by hand. The potentials have no explicit long-range electrostatics. PET-MAD's energies favour large dipoles more than r²SCAN's do, so it probably exaggerates differences between layers. The slab's free faces can set its gap. The melt's height is fixed by an assumed volume for each oxide, which the added thickness mostly repeats.", "note": "This is one small glass. Its step scatters from glass to glass by 0.6 to 1.2 V, depending on the layer, so only the mean of many is a prediction. A state's shares are as our DFT code divides it among the atoms, and another division would give other shares.", "caution": "Some of these results are doubtful; see the notes after them.", "zero_of_the_shifts": "The blank only adds HfO₂ to HfO₂, which should shift nothing, yet its vacuum step lies 0.21 ± 0.05 V from that of the stack with no layer, for an unknown cause. So the zero of these shifts is unsure by about that much, and those from the blank were mostly more negative than the measured ones.", "threshold_shift_of_all_cells_V": {"mean": -0.26, "standard_error": 0.084, "cells": 127, "mean_from_the_stack_with_no_layer": -0.047}, "r2SCAN": {"vacuum_step_hafnia_less_silica_eV": 0.228, "slab_gap_eV": 3.431, "highest_filled_state_shares": {"O": 0.95, "Si": 0.0, "Hf": 0.05, "Tm": 0.0, "Mg": 0.0}, "lowest_empty_state_shares": {"O": 0.5, "Si": 0.04, "Hf": 0.44, "Tm": 0.01, "Mg": 0.01}, "threshold_shift_V": -1.478, "largest_force_left_eV_per_angstrom": 0.062, "dopants": {"Mg": {"effective_coordination_number": 4.24, "oxygen_bond_angstrom": 2.005, "share_of_its_oxygens_on_Si": 0.6, "share_of_its_oxygens_on_Hf": 0.5}, "Tm": {"effective_coordination_number": 5.6, "oxygen_bond_angstrom": 2.214, "share_of_its_oxygens_on_Si": 0.42, "share_of_its_oxygens_on_Hf": 0.75}}, "Si_O_Si_bridges": 42, "oxygens_on_one_Si": 11, "O_O_bonds": 0}, "structure_from_the_learned_potentials": {"cell_angstrom": [10.5, 10.5, 28.0], "elements": "O O Si O O O O O O Si Si Si Si O O Si O Si O O O Si Si O O Si O O Si O O O O Si O Si Si O O Si O O O O O O O O Si O O O Si O O O O Si Si Si Si O Si Si O O O O O Si O O Hf O O Hf O Hf Hf O O O Hf Hf O O Hf O Hf O Hf O O O Hf O Hf O O O O O Hf O O O O O O O O O O O O O O O O Hf O O Hf Hf O O O Hf O O Hf Hf O O O Hf O O Hf Hf O Hf Hf Hf Tm O O O O Mg Mg O Tm", "tags": "110010010100100011101110111010101001111001101001011001010110000100111010212121212121211122222212111112212222111211112111111211222211222212212122111111111", "positions_angstrom": [[9.967, 5.235, 13.922], [4.234, 8.482, 10.09], [0.344, 5.976, 6.413], [9.718, 9.804, 5.602], [2.952, 2.078, 9.03], [4.152, 6.838, 8.1], [7.251, 0.693, 5.486], [8.085, 10.039, 12.338], [0.529, 8.757, 7.72], [8.176, 9.437, 10.823], [0.458, 9.596, 9.092], [3.5, 6.407, 6.673], [2.359, 5.339, 11.136], [6.832, 5.11, 6.963], [0.654, 3.058, 8.145], [5.507, 4.121, 6.831], [7.117, 10.317, 9.941], [10.136, 5.969, 12.512], [7.898, 5.761, 9.27], [6.113, 8.684, 8.106], [3.188, 1.429, 12.344], [4.112, 3.143, 9.517], [7.544, 6.331, 10.734], [4.323, 5.068, 6.216], [2.181, 6.71, 10.317], [2.76, 8.187, 10.702], [0.749, 4.819, 11.614], [5.189, 3.599, 8.34], [1.316, 2.015, 9.16], [5.562, 2.706, 5.959], [6.28, 5.523, 11.273], [8.28, 10.356, 7.689], [6.705, 8.401, 18.906], [6.818, 10.139, 8.372], [4.544, 0.043, 5.57], [2.035, 1.382, 13.515], [4.721, 1.87, 12.238], [4.809, 6.803, 14.158], [9.628, 9.411, 10.065], [5.759, 1.071, 6.123], [3.595, 9.379, 7.72], [3.091, 5.647, 12.528], [5.03, 2.531, 10.74], [9.48, 6.137, 7.343], [5.203, 3.063, 13.25], [8.721, 3.647, 7.693], [3.735, 7.748, 5.711], [1.694, 9.232, 10.11], [0.486, 8.895, 6.086], [0.835, 2.368, 10.661], [7.574, 7.928, 10.812], [1.92, 6.02, 6.891], [4.563, 8.34, 8.524], [9.125, 3.099, 12.105], [1.916, 9.595, 5.641], [3.151, 4.3, 10.209], [0.292, 7.362, 5.517], [3.379, 6.99, 13.434], [6.832, 10.406, 13.377], [8.717, 0.44, 6.218], [3.476, 9.358, 6.092], [0.119, 4.393, 5.934], [10.071, 3.192, 6.928], [0.197, 3.128, 11.924], [9.642, 1.796, 6.216], [0.574, 0.648, 8.716], [2.331, 7.464, 14.568], [3.023, 8.23, 12.318], [5.704, 0.612, 12.416], [8.234, 5.179, 7.83], [1.216, 0.052, 13.523], [5.866, 0.78, 7.719], [6.658, 5.843, 20.987], [1.848, 2.726, 17.348], [4.909, 6.956, 20.696], [4.973, 4.597, 18.281], [6.656, 4.47, 22.46], [3.12, 1.33, 16.84], [1.41, 3.179, 22.088], [6.702, 5.328, 18.876], [3.16, 4.47, 22.458], [6.275, 9.048, 14.043], [8.409, 8.429, 22.083], [5.928, 7.881, 15.62], [1.412, 9.684, 20.501], [10.18, 2.907, 15.651], [6.913, 1.247, 16.508], [1.113, 5.487, 16.308], [3.158, 5.843, 20.985], [3.158, 9.72, 22.459], [10.159, 0.596, 20.983], [10.159, 4.472, 22.46], [3.159, 2.029, 22.514], [6.659, 7.279, 22.512], [1.297, 9.509, 18.392], [1.41, 4.434, 20.504], [8.476, 4.407, 18.406], [8.735, 0.631, 16.932], [8.771, 5.645, 16.658], [4.999, 0.523, 16.757], [1.392, 0.192, 16.786], [8.407, 4.434, 20.505], [8.409, 3.179, 22.087], [10.234, 0.274, 18.912], [10.159, 2.031, 22.512], [3.158, 7.279, 22.51], [4.909, 1.708, 20.697], [10.159, 7.282, 22.511], [1.097, 2.736, 13.218], [9.852, 8.533, 17.729], [7.145, 1.025, 14.534], [8.407, 9.684, 20.499], [4.761, 3.122, 16.807], [9.694, 2.936, 18.614], [6.944, 9.326, 16.645], [1.75, 7.712, 17.714], [8.408, 6.959, 20.696], [5.39, 5.731, 16.491], [7.562, 3.236, 16.758], [5.068, 4.23, 15.094], [3.45, 5.68, 18.593], [4.436, 8.32, 16.776], [8.798, 4.269, 15.239], [6.658, 0.593, 20.987], [6.681, 0.565, 18.734], [3.185, 0.031, 18.678], [10.158, 9.722, 22.453], [1.41, 8.429, 22.084], [4.908, 9.681, 20.502], [1.41, 1.711, 20.697], [8.266, 9.582, 18.356], [10.458, 1.75, 17.31], [4.91, 4.432, 20.502], [6.66, 2.029, 22.513], [6.659, 9.72, 22.458], [4.909, 8.427, 22.086], [0.22, 7.411, 12.468], [8.408, 1.71, 20.696], [3.158, 0.594, 20.988], [0.004, 6.656, 17.341], [1.408, 6.959, 20.695], [5.225, 9.565, 18.301], [10.158, 5.844, 20.988], [4.91, 3.178, 22.086], [3.043, 6.49, 16.472], [2.765, 1.804, 14.914], [8.732, 5.75, 11.726], [7.073, 4.539, 14.238], [3.239, 4.697, 15.068], [1.248, 8.699, 13.433], [1.563, 3.742, 15.501], [9.993, 5.7, 18.92], [7.083, 3.882, 12.249]]}, "structure_after_r2SCAN": {"cell_angstrom": [10.5, 10.5, 28.0], "elements": "O O Si O O O O O O Si Si Si Si O O Si O Si O O O Si Si O O Si O O Si O O O O Si O Si Si O O Si O O O O O O O O Si O O O Si O O O O Si Si Si Si O Si Si O O O O O Si O O Hf O O Hf O Hf Hf O O O Hf Hf O O Hf O Hf O Hf O O O Hf O Hf O O O O O Hf O O O O O O O O O O O O O O O O Hf O O Hf Hf O O O Hf O O Hf Hf O O O Hf O O Hf Hf O Hf Hf Hf Tm O O O O Mg Mg O Tm", "tags": "110010010100100011101110111010101001111001101001011001010110000100111010212121212121211122222212111112212222111211112111111211222211222212212122111111111", "positions_angstrom": [[10.161, 5.282, 13.896], [4.247, 8.504, 10.084], [0.344, 5.976, 6.413], [9.718, 9.804, 5.602], [2.96, 2.065, 8.99], [4.152, 6.838, 8.1], [7.251, 0.693, 5.486], [8.296, 10.01, 12.248], [0.529, 8.757, 7.72], [8.222, 9.367, 10.773], [0.458, 9.596, 9.092], [3.5, 6.407, 6.673], [2.526, 5.323, 11.15], [6.832, 5.11, 6.963], [0.654, 3.058, 8.145], [5.507, 4.121, 6.831], [7.142, 10.275, 9.935], [10.287, 5.968, 12.472], [7.884, 5.727, 9.267], [6.113, 8.684, 8.106], [3.382, 1.23, 12.144], [4.172, 3.052, 9.511], [7.646, 6.267, 10.769], [4.323, 5.068, 6.216], [2.296, 6.672, 10.306], [2.777, 8.187, 10.708], [0.933, 4.794, 11.63], [5.189, 3.599, 8.34], [1.33, 2.01, 9.152], [5.562, 2.706, 5.959], [6.44, 5.421, 11.365], [8.28, 10.356, 7.689], [7.164, 8.044, 18.683], [6.818, 10.139, 8.372], [4.544, 0.043, 5.57], [2.321, 1.243, 13.394], [4.932, 1.626, 12.084], [4.858, 6.913, 14.164], [9.625, 9.335, 9.971], [5.759, 1.071, 6.123], [3.595, 9.379, 7.72], [3.253, 5.68, 12.518], [5.167, 2.302, 10.577], [9.48, 6.137, 7.343], [5.48, 2.809, 13.061], [8.721, 3.647, 7.693], [3.735, 7.748, 5.711], [1.696, 9.201, 10.088], [0.486, 8.895, 6.086], [0.869, 2.357, 10.659], [7.622, 7.863, 10.822], [1.92, 6.02, 6.891], [4.563, 8.34, 8.524], [9.433, 3.069, 12.432], [1.916, 9.595, 5.641], [3.304, 4.218, 10.288], [0.292, 7.362, 5.517], [3.45, 7.038, 13.417], [7.034, 10.226, 13.299], [8.717, 0.44, 6.218], [3.476, 9.358, 6.092], [0.119, 4.393, 5.934], [10.071, 3.192, 6.928], [0.472, 3.122, 12.015], [9.642, 1.796, 6.216], [0.574, 0.648, 8.716], [2.374, 7.369, 14.564], [3.058, 8.26, 12.315], [5.836, 0.325, 12.338], [8.234, 5.179, 7.83], [1.33, 0.036, 13.397], [5.866, 0.78, 7.719], [7.111, 5.468, 20.783], [2.219, 2.363, 17.163], [5.362, 6.582, 20.492], [5.403, 4.286, 18.138], [7.11, 4.095, 22.255], [3.521, 0.975, 16.705], [1.864, 2.805, 21.883], [7.149, 5.0, 18.678], [3.613, 4.096, 22.254], [6.664, 8.797, 13.914], [8.863, 8.055, 21.878], [6.301, 7.581, 15.477], [1.865, 9.31, 20.296], [10.566, 2.615, 15.448], [7.294, 0.928, 16.418], [1.581, 5.143, 16.133], [3.611, 5.468, 20.78], [3.612, 9.345, 22.255], [10.612, 0.222, 20.779], [10.612, 4.098, 22.255], [3.612, 1.655, 22.309], [7.112, 6.905, 22.308], [1.72, 9.151, 18.186], [1.864, 4.059, 20.299], [8.912, 4.086, 18.198], [9.14, 0.278, 16.672], [9.196, 5.263, 16.45], [5.386, 0.172, 16.583], [1.825, -0.183, 16.562], [8.86, 4.06, 20.3], [8.863, 2.804, 21.882], [10.652, -0.095, 18.686], [10.612, 1.657, 22.307], [3.611, 6.904, 22.305], [5.362, 1.333, 20.492], [10.612, 6.908, 22.306], [1.541, 2.724, 13.164], [10.265, 8.195, 17.412], [7.344, 0.875, 14.404], [8.861, 9.309, 20.295], [5.112, 2.75, 16.772], [10.028, 2.536, 18.366], [7.32, 9.035, 16.463], [2.153, 7.335, 17.598], [8.862, 6.584, 20.491], [5.789, 5.396, 16.27], [7.881, 2.937, 16.532], [5.471, 3.764, 15.031], [3.89, 5.369, 18.419], [4.853, 7.974, 16.709], [9.143, 3.919, 15.0], [7.112, 0.219, 20.782], [7.136, 0.226, 18.54], [3.591, -0.29, 18.5], [10.612, 9.348, 22.248], [1.863, 8.055, 21.879], [5.362, 9.306, 20.298], [1.864, 1.336, 20.492], [8.721, 9.231, 18.135], [10.852, 1.394, 17.076], [5.363, 4.057, 20.297], [7.113, 1.655, 22.308], [7.113, 9.346, 22.254], [5.363, 8.052, 21.881], [0.315, 7.431, 12.392], [8.862, 1.336, 20.491], [3.612, 0.219, 20.783], [0.421, 6.302, 17.103], [1.862, 6.585, 20.49], [5.666, 9.216, 18.142], [10.611, 5.47, 20.783], [5.363, 2.804, 21.881], [3.482, 6.194, 16.298], [3.18, 1.525, 14.747], [8.937, 5.667, 11.607], [7.338, 4.296, 14.114], [3.708, 4.389, 14.908], [1.28, 8.67, 13.512], [2.017, 3.426, 15.382], [10.436, 5.351, 18.699], [7.308, 3.704, 12.151]]}, "notes_on_the_results": {"known_limit": "Where our DFT code holds a lanthanide's 4f shell in the core, it uses pslibrary's PAW files with an added f projector. That projector was set by agreement with VASP, so a repeat in VASP isn't wholly independent. "}, "run_times": ["melt and quench of 2 cells with the learned potential PET-MAD, 64 runs (153 atoms): 1,889 to 3,567 s each on 4 vCPUs (AMD EPYC, Intel Xeon).", "r²SCAN relaxation in our DFT code, 128 runs (153 atoms): 100 to 646 s each on 16 vCPUs (AMD EPYC, Intel Xeon).", "HSE06 single point in our DFT code, 4 runs (153 atoms): 414 to 759 s each on 16 vCPUs (AMD EPYC)."]}